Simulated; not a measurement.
{"formula": "Nb2CrPt9", "space_group": "P4/mmm", "property": "magnetocrystalline anisotropy and orbital moments", "method": {"name": "r²SCAN with spin–orbit coupling, in the projected form, by second variation, summed by tetrahedra", "program": "dft", "known_error": "On 20 ferromagnetic metals in our tests, given their measured structures and orders, it had the measured easy direction for 16 and the anisotropy constant within a factor of two for 10, but another order can reverse its sign. r²SCAN has no unique form for spins that can tilt. On 60 random magnets with small cells, in the DFT code but with smearing, older PAW data and coarser k-meshes, the spin–orbit part in its multicollinear form, which we trust less, differed from the projected form's by a median of 21%, and had the other sign for 6. In the projected form, second variation came within 10% of self-consistent runs for 56 of the 58 of those that had both."}, "notes": ["These values belong to the calculated collinear order, which may well not be the real one, and another order would have others.", "With so heavy an element, second variation can be a third off a self-consistent result.", "The anisotropy is for 0 K, and includes the dipolar energy. We haven't tested the orbital moments against measurements.", "An element's sites are numbered as they come in the structure.", "The remaining notes are on the crystal's structure and ground state.", "r²SCAN puts the magnetic metals Cr, Fe and Co too low in energy beside many of their compounds, so one that has been made can seem unstable, most of all where that element is among its competing phases.", "r²SCAN can give a metal moments that are too large, or that the real one lacks, and can choose the wrong order."], "caution": "The crystal's structure or ground state is in some doubt; see the notes after the results.", "structure": {"cell": {"a": 3.96, "c": 11.845}, "sites": [["Nb", "2g", 0, 0, 0.3256], ["Cr", "1a", 0, 0, 0], ["Pt", "1c", 0.5, 0.5, 0], ["Pt", "2e", 0, 0.5, 0.5], ["Pt", "2h", 0.5, 0.5, 0.3355], ["Pt", "4i", 0, 0.5, 0.1698]], "relaxed_in": "r²SCAN", "starting_structure": "a calculated one from the Alexandria database"}, "values": {"anisotropy_constant_MJ_per_m3": -0.99, "anisotropy_energy_meV_per_magnetic_atom": -1.1, "easy_plane_at_right_angles_to": "c", "direction_is_clear_of_the_k_point_error": true, "field_that_turns_it_out_of_the_plane_T": 9.4, "spin_magnetisation_T": 0.26, "orbital_moments_μB": {"spins along c": {"Nb": -0.007, "Cr": 0.06, "Pt1": 0.051, "Pt3": 0.003, "Pt4": -0.002}, "spins along a": {"Nb": -0.01, "Cr": 0.043, "Pt1": 0.023, "Pt3": 0.005, "Pt4": -0.009}}}, "ground_state": {"method": "r²SCAN", "program": "dft", "energy_above_hull_meV_per_atom": 19, "magnetic_order": "ferromagnetic", "kind_of_order_is_decided_in_this_method": false}, "notes_on_the_results": {"notes": ["Spin–orbit coupling is added to the collinear state by second variation. In r²SCAN the spin moments within atomic spheres are Nb 0.13, Cr 3.56 μB.", "The spins lie in the plane at right angles to c. Along c they cost 1.15 meV per magnetic atom more, so K = −0.99 MJ/m³, to within about 0.08 from the k-points and how they are summed.", "In meV per magnetic atom, the energy along a less that along c is made of −0.92 from spin–orbit coupling in second variation with smearing, −0.18 from removing the smearing and −0.05 from the dipolar fields between the atoms (without a sample's shape). Half the change in each element's spin–orbit energy is Nb −0.09, Cr −0.11, Pt −0.59. That splits what two elements cause together equally between them, and would add up to the first part if second order were exact.", "Orbital moments are means over a site's atoms, projected on orthogonalised (Löwdin) atomic orbitals, in second variation, and positive where parallel to the atom's spin.", "As a magnet it has no easy axis, and so no magnetic hardness.", "The dipolar part is summed over the spin density of the run without spin–orbit coupling. It leaves out each atom's field on itself, taking an atom to be all the points that lie nearest to it.", "In its projected form, r²SCAN sees the spin density only along the direction that is being tested, so a tilt of the spins away from that direction has no exchange field.", "The finest k-mesh has 5,400 points. The directions' energies are summed on it by tetrahedra, which have no smearing but converge more slowly with the k-mesh. The density, the spin and orbital moments and the elements' shares have a Gaussian smearing of 0.1 eV. The PAW data and the cutoff, of 627 eV, are the defaults of the DFT code.", "The remaining notes are on the crystal's structure and ground state.", "The magnetic order is undecided, since the lowest states are too close to rank with confidence."]}, "run_times": {"this_property": ["r²SCAN single point (12 atoms, 200 k-points, spin-polarised): 25 s on 4 vCPUs (Intel Xeon).", "NumPy and SciPy, dipolar sum over the spin density: 7 s on 4 vCPUs (Intel Xeon).", "r²SCAN single point with force-theorem magnetic anisotropy, continued from the converged state, 2 runs (12 atoms, 200 k-points, spin-polarised): 5.5 min (1,600-point k-mesh for the non-self-consistent bands) and 14 min (5,400-point k-mesh for the non-self-consistent bands) on 4 vCPUs (Intel Xeon).", "Together these used 82 vCPU-minutes."]}}